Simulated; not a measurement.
{"formula": "Ba3Sr3Ag2In", "space_group": "P-62m", "property": "plasma frequency and Fermi velocity", "method": {"name": "r²SCAN", "program": "The DFT code and BoltzTraP2 26.3.1", "known_error": "In our tests on 28 metals, its plasma frequencies missed the measured ones by 13% in the median and were mostly too high, most of all in the magnets Fe and FeSn, at 1.7 and 2.6 times the measured."}, "notes": ["BoltzTraP2 interpolated the bands from 351 irreducible k-points. The sums over the Fermi surface are at 300 K, without spin–orbit coupling. The plasma frequency is Drude's, unscreened. All electrons are taken to have one mean free path λ, which isn't calculated. Correlations that make electrons heavier are left out.", "These are the figures of the magnetic order that is given, and can change much with that order."], "caution": "The crystal's structure or ground state is in some doubt; see the notes after the results.", "structure": {"cell": {"a": 8.823, "c": 5.507}, "sites": [["Ba", "3f", 0.4084, 0, 0], ["Sr", "3g", 0.7413, 0, 0.5], ["Ag", "2d", "1/3", "2/3", 0.5], ["In", "1a", 0, 0, 0]], "relaxed_in": "r²SCAN", "starting_structure": "a calculated one from the Alexandria database"}, "values": {"plasma_frequency_eV": 1.71, "rms_fermi_velocity_1e5_m_per_s": 2.2, "resistivity_times_mean_free_path_1e-16_ohm_m2": 40.1, "lowest_plasma_frequency_eV": 1.67, "highest_plasma_frequency_eV": 1.79, "resistivity_times_mean_free_path_along_best_axis_1e-16_ohm_m2": 37.2, "resistivity_times_mean_free_path_along_worst_axis_1e-16_ohm_m2": 41.7, "spin_polarisation_of_current_percent": -32}, "ground_state": {"method": "r²SCAN", "program": "dft", "energy_above_hull_meV_per_atom": 51, "magnetic_order": "ferromagnetic", "kind_of_order_is_decided_in_this_method": false}, "notes_on_the_results": {"notes": ["The plasma frequency is 1.67 eV in the ab plane and 1.79 along c, with a root mean square of 1.71.", "The resistivity times λ is 41.7 × 10⁻¹⁶ Ω m² in the ab plane and 37.2 along c, with a harmonic mean of 40.1.", "The mean plasma frequency is 0.99 eV for the majority spin and 1.39 eV for the minority spin, which add in squares. In these sums the two spins have 0.49 and 0.46 states per eV and atom, with root-mean-square velocities of 1.79 and 2.56 × 10⁵ m/s. With one relaxation time, the current's spin polarisation is 32%, in favour of the minority spin.", "The remaining notes are on the crystal's structure and ground state.", "The magnetic order is undecided, since the lowest states are too close to rank with confidence. DFT often gives a metal weak moments that the real one lacks, so this one's may not be real."]}, "run_times": {"this_property": ["r²SCAN single point with band energies, 7 runs (9 atoms, 324 k-points, spin-polarised): from 28 s (bands at 30 k-points) to 1.9 min (bands at 320 k-points) on 16 vCPUs, summing to 7.5 min.", "BoltzTraP2, band interpolation and Boltzmann transport, 4 runs (9 atoms): from 5 s (13 bands, 30 irreducible k-points) to 7 s (15 bands, 351 irreducible k-points) on 4 vCPUs (AMD EPYC), summing to 22 s.", "Together these used 2.0 vCPU-hours."]}}